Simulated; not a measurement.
{"formula": "Ba(O2)2", "space_group": "P2_1/c", "property": "electric field gradients and quadrupole couplings", "method": {"name": "r²SCAN", "program": "dft", "known_error": "In our tests on 74 crystals, none a known magnet or with a U, 83 quadrupole couplings lay typically 10% from the measured ones, but small ones can be far off, and in four salts with nearly degenerate d orbitals Fe's Mössbauer splittings were mostly 1.6 to 3 times too large."}, "notes": ["The gradients are for atoms at rest. Vzz is the tensor's principal value of largest size. A coupling is the size of eQVzz/h, for the isotope's tabulated quadrupole moment Q (Stone, IAEA, INDC(NDS)-0833, 2021). A site's number counts its element's sites in the structure's order.", "The gradients are those of the magnetic state, whose order, uneven filling of the orbitals or slight distortion can give a site a gradient or an asymmetry that the structure's symmetry forbids. Where it makes a site's atoms differ, the largest is given. An NQR line leaves out the hyperfine field of that order, which would split it.", "The remaining notes are on the crystal's structure and ground state.", "Where the moments lie on non-metals, the gap in r²SCAN can be far narrower than a hybrid functional's.", "r²SCAN can choose the wrong magnetic order, or give one to a crystal that really has none."], "caution": "Some of these results are doubtful; see the notes after them.", "structure": {"cell": {"a": 4.229, "b": 10.236, "c": 8.099, "beta": 104.63}, "sites": [["Ba", "4e", 0.1848, 0.1618, 0.3193], ["O", "4e", 0.1315, 0.0728, 0.7303], ["O", "4e", 0.2267, 0.7081, 0.5076], ["O", "4e", 0.2945, 0.0129, 0.6326], ["O", "4e", 0.4209, 0.7122, 0.4024]], "relaxed_in": "r²SCAN", "starting_structure": "a calculated one from the Alexandria database"}, "values": {"sites": {"Ba": {"Vzz_1e21_V_per_m2": 6.71, "asymmetry": 0.72, "isotope": "137Ba", "quadrupole_coupling_size_MHz": 38.3, "highest_NQR_line_MHz": 20.7}, "O1": {"Vzz_1e21_V_per_m2": -24.2, "asymmetry": 0.87, "Vzz_axis": "at 90° to its shortest bond (to O)", "isotope": "17O", "quadrupole_coupling_size_MHz": 15.0, "highest_NQR_line_MHz": 4.06}, "O2": {"Vzz_1e21_V_per_m2": -23.4, "asymmetry": 0.96, "Vzz_axis": "at 90° to its shortest bond (to O)", "isotope": "17O", "quadrupole_coupling_size_MHz": 14.5, "highest_NQR_line_MHz": 3.86}, "O3": {"Vzz_1e21_V_per_m2": -23.1, "asymmetry": 0.96, "Vzz_axis": "at 89° to its shortest bond (to O)", "isotope": "17O", "quadrupole_coupling_size_MHz": 14.3, "highest_NQR_line_MHz": 3.81}, "O4": {"Vzz_1e21_V_per_m2": -22.9, "asymmetry": 0.99, "isotope": "17O", "quadrupole_coupling_size_MHz": 14.2, "highest_NQR_line_MHz": 3.76}}}, "ground_state": {"method": "r²SCAN", "program": "dft", "energy_above_hull_meV_per_atom": 57, "magnetic_order": "ferromagnetic", "kind_of_order_is_decided_in_this_method": false}, "notes_on_the_results": {"notes": ["By Löwdin's projections, O1's p orbital along the axis of Vzz holds 1.87 electrons, and the two across it 1.27 each on average; O2's p orbital along the axis of Vzz holds 1.87 electrons, and the two across it 1.29 each on average; O3's p orbital along the axis of Vzz holds 1.87 electrons, and the two across it 1.30 each on average. These counts move charge from anions to cations, so they compare only between sites with like neighbours, and to about 0.03 electron. In our tests such counts followed large changes of a gradient, but not always those of about 10%.", "Where the asymmetry is near 1, Vzz's sign and axis say little.", "The remaining notes are on the crystal's structure and ground state.", "Started from a learned potential's guess instead, DFT relaxes the crystal into another form, with space group P2_1/c and 16.13 Å³ per atom, which is 14 meV per atom lower, and which the energy above the hull doesn't count."]}, "run_times": {"this_property": ["r²SCAN single point with electric field gradients (20 atoms, 120 k-points, spin-polarised): 28 s on 16 vCPUs (AMD EPYC).", "r²SCAN single point (20 atoms, 120 k-points, spin-polarised): 33 s on 16 vCPUs (AMD EPYC).", "Together these used 16 vCPU-minutes."]}}